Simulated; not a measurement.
{"formula": "Mg2Ge3O8", "space_group": "C2/m", "property": "point defect", "of": {"defect": "Sb on Ge's site", "site": ["Ge", "4h", 0, 0.2603, 0.5]}, "method": {"name": "HSE06 supercell at one k-point, with the atoms held where r²SCAN left them after a search in PBEsol, and corrected for its size", "program": "VASP 6.6.1, with our DFT code for the band gap and the permittivities, and pydefect 0.10.1 for the correction", "known_error": "Twenty donors' levels were 0.13 eV from measured ones on average, but the eight deeper than 0.1 eV were 0.3 off and the worst 1.2."}, "notes": ["Charges from +1 to −1 were calculated, in a supercell of 78 atoms whose images lie 9.8 Å apart. There, at one mean-value k-point, away from Γ, VASP relaxed twelve defect structures with PBEsol, and then, with r²SCAN, the best at each charge that the defect held. A relaxation stops, often at its first step in the second functional, once it is predicted to gain under 4 meV more in the first or 8 meV in the second, and that gain is counted. One that runs out of steps may have up to 50 meV left. The size correction (after Kumagai and Oba) uses a static permittivity of 7.5 to 10.8 by axis. Of two sites it is on the one that is lowest at a charge of +1, by 0.25 eV in PBEsol. Its other charges were started only there, and on another site its levels may differ.", "Only the nearest neighbours are listed, so longer bonds may be left out.", "The remaining notes are on the crystal's structure and ground state.", "The gap in r²SCAN is typically 20 to 30% too narrow, by our tests."], "caution": "Some of these results are doubtful; see the notes after them.", "structure": {"cell": {"a": 9.912, "b": 5.691, "c": 4.882, "beta": 102.67}, "sites": [["Mg", "4i", 0.2874, 0, 0.8953], ["Ge", "2a", 0, 0, 0], ["Ge", "4h", 0, 0.2603, 0.5], ["O", "4i", 0.0999, 0, 0.3728], ["O", "4i", 0.3946, 0, 0.5992], ["O", "8j", 0.1135, 0.2262, 0.8697]], "relaxed_in": "r²SCAN", "starting_structure": "a calculated one from the Alexandria database"}, "values": {"host_band_gap_eV": 5.32, "stable_charges": null, "transition_levels": [{"charges": "+1/-1", "above_valence_band_eV": null, "below_conduction_band_eV": null}]}, "ground_state": {"method": "r²SCAN", "program": "our DFT code", "energy_above_hull_meV_per_atom": 37, "magnetic_order": "none"}, "notes_on_the_results": {"notes": ["VASP then ran HSE06 on three of the defect's structures and on the perfect cell, with the atoms held. Those are the states that were stable in r²SCAN or might become so, and the hybrid hasn't tested any other charge. The valence-band top is the perfect cell's highest level, moved by r²SCAN's step from its k-point to the true top, and the gap of 5.3 eV is HSE06's by our DFT code.", "As the Fermi level rises through the gap, the defect's charge seems to go from +1 to −1. (+1/−1) isn't settled: at a charge of 0, the study in r²SCAN, with self-interaction taken out, traps its electron, and the hybrid binds it less than that study does, and by under 0.6 eV if at all, on a structure from that study. Whatever that state's energy, the charges +1 and −1 cross 4.64 eV above the valence-band top and 0.68 eV below the conduction-band bottom, so the donor level is at least that deep. The charge of −1 may not be stable at all, since the state at a charge of 0 may lie lower.", "Counting from the valence-band top, the study from r²SCAN's energies, in the same gap, has (+1/0) at 4.12 eV; (0/−1) unsettled at 5.09 eV. That study's energy at a charge of 0 isn't plain r²SCAN's, whose self-interaction tends to spread a carrier. The trapped electron's energy is taken from its orbital, as calculated in the same structure without that carrier. Not all of that study's levels are settled.", "At a charge of +1, it has 6 O at 1.94 to 2.02 Å, where Ge had 6 O at 1.85 to 1.96 Å. At a charge of −1, it has 6 O at 2.07 to 2.41 Å, where Ge had 6 O at 1.85 to 1.96 Å, and lies 0.4 Å off the site.", "With self-interaction taken out, the study in r²SCAN traps an electron 1.20 eV from the conduction-band bottom, at a charge of 0. Methods can differ by half an eV or more on such a carrier, even on one structure.", "These further numbers aren't settled. A state at a charge of 0 isn't counted, since a carrier is bound less than in r²SCAN with its self-interaction taken out. If it is counted, then by HSE06's own states, at +1, 0 and −1, the metastable (+1/0) lies 0.46 eV below the conduction-band bottom.", "HSE06 often makes so wide a gap too narrow, by a few tenths of an eV or, in the widest, by over 2 eV, so levels may lie further from one edge or both than is given, and one just inside the true gap may be missed."]}, "run_times": {"this_property": ["Our DFT code, r²SCAN single point (13 atoms, 64 k-points): 5 s on 4 vCPUs (AMD EPYC 9R45).", "Our DFT code, HSE06 single point with band energies (13 atoms, 48 k-points, bands at 1 k-point): 29 s on 16 vCPUs (AMD EPYC).", "Our DFT code, r²SCAN single point with band energies (13 atoms, 150 k-points, bands at 4 k-points): 8 s on 4 vCPUs (Intel Xeon Platinum 8488C).", "Our DFT code, r²SCAN DFPT Γ-point phonons, permittivity and Born charges with their ground state (13 atoms, 64 k-points, further k-points of its own for the field's response): 82 s on 4 vCPUs (Intel Xeon Platinum 8259CL).", "pydefect, finite-size charge corrections, 19 runs: 2 to 3 s each on 4 vCPUs (AMD EPYC), summing to 48 s.", "Its runs, timed or not, include those on the perfect crystal, and the semilocal search for the defect's structures."]}}